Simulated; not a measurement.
{"formula": "PdTe2", "space_group": "P-3m1", "property": "dilute substitutional solute", "of": {"solute": "Cu"}, "method": {"name": "r²SCAN+rVV10 supercell, relaxed in a fixed cell and corrected for its strain", "program": "dft", "known_error": "In pure non-magnetic metals, plain r²SCAN missed 22 measured heats of solution by 0.13 eV on average and up to 0.5, 32 changes of volume by 0.6 Å³ and up to 3.8, with transition metals' the worst, and 18 bindings with a vacancy by 0.07 eV and up to 0.2, and all three heats at saturation were 0.3 to 0.7 eV too high; no compound was checked."}, "notes": ["One atom of Cu took the place of one of Pd or Te in a supercell of 54 atoms that repeats every 12.2 Å, and the atoms were relaxed in the fixed cell. Each of two unlike sites was calculated.", "The values leave out spin–orbit coupling."], "values": {"replaces": "Pd", "heat_of_solution_from_its_element_eV": 0.0, "chemical_potential_of_the_replaced_atom_for_that_heat_from_its_element_eV": -1.05, "heat_of_solution_at_saturation_eV": 0.13, "change_of_volume_Å3_per_solute_atom": -5.2}, "structure": {"cell": {"a": 4.052, "c": 5.161}, "sites": [["Pd", "1a", 0, 0, 0], ["Te", "2d", "1/3", "2/3", 0.2658]], "relaxed_in": "r²SCAN+rVV10", "starting_structure": "a measured one from the Crystallography Open Database"}, "ground_state": {"method": "r²SCAN+rVV10", "program": "dft", "energy_above_hull_meV_per_atom": 0, "magnetic_order": "none"}, "notes_on_the_results": {"notes": ["Its heat of solution on Pd is 0.00 eV, counted from fcc Cu (space group Fm-3m). That is for the growth of the host that favours the solute most, with a chemical potential, counted from the element at 0 K, of −1.05 eV for Pd, in equilibrium with elemental Te. The heat would be 1.14 eV on Te, in the growth that favours each. So those differences needn't be site preferences. The Cu prefers the site of Pd to that of Te by 1.44 eV where the host is grown poorest in Pd, and the site of Pd to that of Te by 0.54 eV where it is poorest in Te. At saturation the heat on Pd is 0.13 eV, with chemical potentials, counted from the elements at 0 K, of −0.14 eV for Cu and −1.05 eV for Pd, in equilibrium with elemental Te and solid CuTe from the Materials Project. The higher the heat at saturation, the less dissolves.", "With the Cu on Pd, relaxing moves the nearest atoms: 6 Te by under 0.01 Å. The Cu stays on the site, and as nearest neighbours has 6 Te at 2.71 Å. By the cell's stress and the host's bulk modulus, each atom of Cu would shrink the crystal by 5.2 Å³, or 21% of a mean atom's volume. The Cu has next to no moment.", "On Te the Cu would change the volume by −10.5 Å³, and has 3 Pd at 2.79 Å and 3 Te at 2.85 Å.", "No site between the atoms was calculated. Each cell was relaxed again after the Cu had been pushed 0.3 Å off its place, so that no symmetry could hold it. That gained no more than 0.02 eV. A lower form may still have been missed. Zero-point motion and the entropy of vibrations are left out."]}, "run_times": {"this_property": ["Choice of a supercell: 3 s on 16 vCPUs (AMD EPYC).", "r²SCAN+rVV10 single point (3 atoms, 2,250 k-points): 11 s on 4 vCPUs (AMD EPYC).", "r²SCAN+rVV10 single point, 2 runs (3 atoms, 2,250 k-points): 13 to 15 s each on 4 vCPUs (AMD EPYC).", "r²SCAN+rVV10 single point, 4 runs (54 atoms): from 33 s (16 k-points, spin-polarised) to 84 s (5×5×5 k-mesh) on 16 vCPUs (AMD EPYC), summing to 3.5 min.", "r²SCAN+rVV10 relaxation in a fixed cell, 6 runs (54 atoms, 16 k-points): from 18 s (3 steps) to 2.2 min (7 steps) on 16 vCPUs (AMD EPYC), summing to 6.0 min.", "Together these used 2.6 vCPU-hours.", "Its runs, timed or not, include those on the perfect crystal, but not any shared ones behind its elements' energies and its competing phases."]}}